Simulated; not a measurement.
{"material": "amorphous Si₂₀As₁₃Se₆₇", "family": "selector and phase-change alloys", "design": {"base": "Se", "second": "Si", "second_percent": 20, "third": "As", "third_percent": 13, "fourth": null, "fourth_percent": 0}, "nominal_atomic_percent": {"As": 13.0, "Se": 67.0, "Si": 20.0}, "method": "A learned potential (a NEP) cooled 6 melts of about 100 atoms (starting temperature 1200 K) at 0.7 K/ps, under 0.3 GPa, and another, PET-MAD, annealed them. r²SCAN+rVV10 then relaxed each glass's atoms and volume at 0 K. The melts were cooled under a load, which was chosen to bring six trial glasses near their measured densities. So fast a quench leaves more disorder than a real glass has, and the composition may really crystallise or unmix. VASP then calculated the cells in r²SCAN+rVV10 at one k-point, without spin. A cell counts as relaxed if no force is over 0.15 eV/Å. A learned potential proposes how the ions follow a strain or a field, and directions in which it slides are pinned. That can leave one cell's modulus a fifth too high. The moduli are Voigt's averages, an upper bound. Neighbours are counted within 0.4 Å of the sum of their covalent radii but not across four-membered rings, and their means are over the atoms. The mean bond length averages each kind of bond's median. The formation energy is from the elements' crystals and molecules, whose runs had their own cutoff and k-meshes, with no correction. The electrons' responses are plain r²SCAN's. The spectrum is of independent electrons on a finer mesh, with the empty bands raised by HSE06's shift. Tauc's line is fitted where α is 100,000 to 400,000 per cm. The index is at 1550 nm, from that spectrum alone. The index leaves out the defects' absorption, below the Tauc gap or under 0.25 eV in r²SCAN. A nearly gapless cell's index can be a fifth from the others'.", "check_against_measurements": {"summary": "Against measurements on chalcogenide films and glasses, this method's mean error, and its root-mean-square error in a change, were: density 3% low and 4% (32 cases, and 1 with no value); Young's modulus 14% low and 20% (32 cases); index 7% high and 11% (18 cases); dielectric constant κ 4% high and 24% (8 cases, and 2 with no value); Tauc gap 22% low and 29% (27 cases). Over amorphous materials of all sorts, they were 1% high and 2% for 50 bond lengths, and 1% high and 13% for 53 coordination numbers. Between like materials the Tauc gap did no better than predicting no change. There were too few cases to judge dielectric constant κ. No formation energy or thermal conductivity was compared.", "properties": {"density": {"bar": "met", "least_change_taken_as_resolved": "10%"}, "Young's modulus": {"bar": "missed, with an error in a change of 20%, against a bar of 13% and 44% for predicting no change", "least_change_taken_as_resolved": "22%"}, "refractive index": {"bar": "missed, with an error in a change of 11%, against a bar of 3.5% and 22% for predicting no change", "least_change_taken_as_resolved": "13%"}, "mean bond length": {"bar": "missed, with an error in a change of 2.7% among films, against a bar of 2% and 22% for predicting no change", "least_change_taken_as_resolved": "4%"}, "mean coordination number": {"bar": "missed, with an error in a change of 13% (15% among films), against a bar of 10% and 69% for predicting no change", "least_change_taken_as_resolved": "17%"}}, "failed": {"Tauc gap, between like materials": "an error in a change of 29%, against a bar of 9% and 24% for predicting no change"}}, "remarks": ["Tauc's line is fitted to the cells' mean r²SCAN spectrum of independent electrons, raised by that much, where α is 100,000 to 400,000 cm⁻¹."], "density_g_per_cm3": {"mean": 3.672, "standard_error": 0.027, "cells": 6}, "youngs_modulus_gpa": {"mean": 12.015, "standard_error": 0.548, "cells": 6}, "refractive_index": {"mean": 2.309, "standard_error": 0.021, "cells": 4}, "static_dielectric_constant": {"mean": 7.282, "standard_error": 0.192, "cells": 4}, "tauc_gap_ev": {"mean": 2.035, "standard_error": 0.083, "cells": 4}, "mean_coordination": {"mean": 2.53, "standard_error": 0.0, "cells": 6}, "mean_bond_length_angstrom": {"mean": 2.337, "standard_error": 0.002, "cells": 6}, "formation_energy_ev_per_atom": {"mean": -0.26, "standard_error": 0.004, "cells": 6}, "reuss_lower_bound_on_youngs_modulus_gpa": 10.226, "neighbours": {"As": {"As": {"number": 0.051, "median_distance_angstrom": 2.514}, "Se": {"number": 2.962, "median_distance_angstrom": 2.434}}, "Se": {"As": {"number": 0.575, "median_distance_angstrom": 2.434}, "Se": {"number": 0.229, "median_distance_angstrom": 2.368}, "Si": {"number": 1.194, "median_distance_angstrom": 2.286}}, "Si": {"Se": {"number": 4.0, "median_distance_angstrom": 2.286}}}, "spectrum": {"note": "Near and below the gap it includes the defect states that so fast a quench leaves.", "photon_energy_ev": [1.0, 1.5, 2.0, 2.5, 3.0, 3.5, 4.0, 4.5, 5.0], "epsilon_2": [0.0, 0.03, 0.255, 0.718, 2.285, 4.049, 5.203, 5.651, 5.856]}, "notes_on_the_results": {"remarks": ["HSE06's highest filled and lowest empty levels at Γ, which may be a defect's, lie 2.42, 2.28, 1.34, 1.68 eV apart in the cells. It puts the six levels on each side of the gap 0.59 eV further apart, on average, than r²SCAN does.", "The cells' own indices are 2.265, 2.289, 2.362, 2.320, and those cells' mean density is 3.654 g/cm³."]}, "run_times": ["melt and quench on a learned NEP in LAMMPS, and an anneal on PET-MAD-S 1.6, 6 runs (98 to 102 atoms): 1,008 to 1,158 s each on 4 vCPUs (AMD EPYC).", "r²SCAN+rVV10 relaxation in VASP, 6 runs (98 to 102 atoms): 344 to 1,510 s each on 16 vCPUs (AMD EPYC, Intel Xeon).", "r²SCAN response to a field in VASP, 4 runs (98 to 102 atoms): 769 to 2,119 s each on 16 vCPUs (AMD EPYC, Intel Xeon).", "r²SCAN+rVV10 force constants in VASP, 4 runs (98 to 102 atoms): 693 to 988 s each on 16 vCPUs (AMD EPYC).", "r²SCAN+rVV10 elastic constants in VASP, 6 runs (98 to 102 atoms): 870 to 1,180 s each on 16 vCPUs (AMD EPYC, Intel Xeon).", "HSE06 levels in VASP, 4 runs (98 to 102 atoms): 182 to 283 s each on 16 vCPUs (AMD EPYC).", "r²SCAN optical spectrum in VASP, 4 runs (98 to 102 atoms): 376 to 1,246 s each on 16 vCPUs (AMD EPYC, Intel Xeon)."]}